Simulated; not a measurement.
{"formula": "C20H18N4O12S2", "space_group": "P-1", "property": "relaxed structure and formation energy", "method": {"name": "r²SCAN+rVV10", "program": "dft", "known_error": "On molecular and organic crystals with hydrogen in our tests, none with a Hubbard U, it put 14 formation energies 0.1 eV per atom below their measured enthalpies, and made volumes 5% too small, on average. Its competing phases and elements may have used any of our builds. Put on one zero, their energies agreed within 0.13 meV per atom in nine of ten, but about one magnetic run in fifty ended in another state."}, "notes": ["The hull is built from a list of measured and predicted phases of these elements, in the same method. Most of those were relaxed by a learned potential and then loosely by DFT, which in a few left the potential's cell as it was.", "The formation energy leaves out zero-point energy, which matters with so much hydrogen, and in our tests those of compounds rich in N–H bonds lay 0.06 to 0.19 eV per atom below their measured enthalpies.", "The cohesive energy is relative to free atoms, and not to free molecules.", "An organic compound can lie far above the hull and still keep, since its bonds change only over high barriers.", "The groups are judged by their atoms' distances, and leave out bonds to metals.", "A label such as C1 counts that element's sites, in the structure's order.", "The formation energy is relative to graphite, H₂ molecules, O₂ molecules, N₂ molecules and orthorhombic S₈.", "Our list of phases has no other structure of this formula, so none was compared.", "In a crystal of molecules, the gap in r²SCAN+rVV10 was typically 35 to 45% narrower than by G₀W₀ in our tests."], "structure": {"cell": {"a": 5.204, "b": 8.257, "c": 12.538, "alpha": 87.94, "beta": 90.51, "gamma": 87.08}, "sites": [["C", "2i", 0.0169, 0.4192, 0.0223], ["C", "2i", 0.0292, 0.8042, 0.8795], ["C", "2i", 0.1826, 0.1725, 0.0584], ["C", "2i", 0.2419, 0.1294, 0.5817], ["C", "2i", 0.3329, 0.6706, 0.6199], ["C", "2i", 0.3306, 0.6795, 0.4216], ["C", "2i", 0.3531, 0.1737, 0.6758], ["C", "2i", 0.3449, 0.179, 0.4837], ["C", "2i", 0.4399, 0.7239, 0.5179], ["C", "2i", 0.4318, 0.7309, 0.3257], ["H", "2i", 0.084, 0.528, 0.6808], ["H", "2i", 0.076, 0.0554, 0.5826], ["H", "2i", 0.1137, 0.8815, 0.8202], ["H", "2i", 0.165, 0.6059, 0.4242], ["H", "2i", 0.2813, 0.5951, 0.865], ["H", "2i", 0.3113, 0.0672, 0.0529], ["H", "2i", 0.2717, 0.1359, 0.7514], ["H", "2i", 0.3456, 0.3358, 0.9408], ["H", "2i", 0.3397, 0.175, 0.3343], ["O", "2i", 0.0598, 0.5935, 0.2302], ["O", "2i", 0.1457, 0.5702, 0.6112], ["O", "2i", 0.2354, 0.132, 0.3938], ["O", "2i", 0.231, 0.8348, 0.1445], ["O", "2i", 0.4128, 0.7156, 0.7067], ["O", "2i", 0.4785, 0.5793, 0.147], ["N", "2i", 0.1299, 0.6511, 0.9037], ["N", "2i", 0.2071, 0.3119, -0.0012], ["S", "2i", 0.2874, 0.6825, 0.2041]], "relaxed_in": "r²SCAN+rVV10", "before_relaxation": {"source": "a measured one from the Crystallography Open Database", "space_group": "P-1", "cell": {"a": 5.43, "b": 8.299, "c": 12.708, "alpha": 85.96, "beta": 88.9, "gamma": 89.57}, "sites": [["C", "2i", 0.0112, 0.4187, 0.0238], ["C", "2i", 0.0489, 0.8021, 0.8758], ["C", "2i", 0.1489, 0.1737, 0.0639], ["C", "2i", 0.2387, 0.1336, 0.5901], ["C", "2i", 0.325, 0.672, 0.6134], ["C", "2i", 0.3387, 0.6794, 0.4177], ["C", "2i", 0.3397, 0.1787, 0.6811], ["C", "2i", 0.3484, 0.1809, 0.4925], ["C", "2i", 0.4395, 0.7238, 0.5122], ["C", "2i", 0.4462, 0.7276, 0.3221], ["H", "2i", 0.079, 0.535, 0.664], ["H", "2i", 0.0967, 0.0713, 0.5931], ["H", "2i", 0.1163, 0.8761, 0.8251], ["H", "2i", 0.1973, 0.6165, 0.4199], ["H", "2i", 0.244, 0.606, 0.866], ["H", "2i", 0.2447, 0.0803, 0.0641], ["H", "2i", 0.2657, 0.147, 0.7458], ["H", "2i", 0.296, 0.332, 0.954], ["H", "2i", 0.33, 0.162, 0.354], ["O", "2i", 0.098, 0.5833, 0.2293], ["O", "2i", 0.1414, 0.5714, 0.6075], ["O", "2i", 0.243, 0.1308, 0.4052], ["O", "2i", 0.2659, 0.8249, 0.1423], ["O", "2i", 0.3954, 0.7168, 0.6981], ["O", "2i", 0.4997, 0.5814, 0.1497], ["N", "2i", 0.1354, 0.6506, 0.9009], ["N", "2i", 0.184, 0.3125, 0.0016], ["S", "2i", 0.3152, 0.6764, 0.2029]]}}, "values": {"formation_energy_eV_per_atom": -0.471, "energy_above_hull_meV_per_atom": 194, "cohesive_energy_eV_per_atom": 5.04, "band_gap_eV": 2.67, "gap_is_direct": true, "least_direct_gap_eV": 2.67, "density_g_per_cm3": 1.76, "volume_Å3_per_atom": 9.6, "magnetic_order": "none", "covalent_groups_of_non_metals_per_formula_unit": {"C6H8N4": 1, "C7H5O6S": 2}, "dimensions_of_bonding": 0, "is_polar": false, "nearest_neighbours_Å": {"H–O": 0.99, "H–N": 1.03, "C–H": 1.07, "C–O": 1.24, "C–N": 1.34, "C–C": 1.37, "O–S": 1.45}, "neighbours": {"C1": "2 N at 1.34 Å and 1 C at 1.43 Å", "C2 and C3": "1 H at 1.07 Å, 1 C at 1.37 Å and 1 N at 1.36 to 1.37 Å (C–C–N 107°)", "C4, C6 and C7": "1 H at 1.08 Å and 2 C at 1.38 to 1.40 Å (C–C–C 120°)", "C5": "2 O at 1.24 and 1.32 Å (123° apart) and 1 C at 1.46 Å", "C8": "1 O at 1.34 Å and 2 C at 1.40 and 1.41 Å", "C9": "3 C (1 at 1.40, 1 at 1.41 and 1 at 1.46 Å)", "C10": "2 C at 1.38 and 1.40 Å (120° apart) and 1 S at 1.76 Å", "H1 and H9": "1 O at 0.99 Å, facing 1 O at 1.68 Å (O–H···O 149 to 159°)", "H2, H3, H4, H6 and H7": "1 C at 1.07 to 1.08 Å", "H5": "1 N at 1.03 Å, facing 1 O at 1.87 Å (N–H···O 150°)", "H8": "1 N at 1.05 Å, facing 1 O at 1.60 Å (N–H···O 165°)", "O1, O4 and O6": "1 S at 1.45 to 1.48 Å", "O2 and O3": "1 H at 0.99 Å and 1 C at 1.32 to 1.34 Å", "O5": "1 C at 1.24 Å", "N1 and N2": "1 H at 1.03 to 1.05 Å and 2 C at 1.34 to 1.37 Å (C–N–C 109°)", "S": "3 O (1 at 1.45, 1 at 1.46 and 1 at 1.48 Å) and 1 C at 1.76 Å"}, "lowest_mixture_of_other_formulas": [{"formula": "NH4HCO3", "space_group": "Pccn", "share_of_atoms": 0.625, "formation_energy_eV_per_atom": -0.965, "structure_is_from": "the Materials Project"}, {"formula": "C", "share_of_atoms": 0.277}, {"formula": "C3H3O3N3", "space_group": "C2/c", "share_of_atoms": 0.036, "formation_energy_eV_per_atom": -0.711, "structure_is_from": "the Materials Project"}, {"formula": "S", "share_of_atoms": 0.036}, {"formula": "CO2", "space_group": "Pa-3", "share_of_atoms": 0.027, "formation_energy_eV_per_atom": -1.384, "structure_is_from": "the Materials Project"}], "energy_above_that_mixture_meV_per_atom": 194}, "measured": ["Measured at 297 K: a = 5.430 Å, b = 8.299 Å, c = 12.708 Å, α = 85.96°, β = 88.90° and γ = 89.57° (Zhou et al., Acta Crystallographica C, 2009; COD 2016993). The relaxed volume is 5.9% smaller. In the measured cell, the relaxed fractional coordinates put every atom but H within 0.23 Å of its measured place, and every H within 0.41 Å. A measured place of H is often rough, above all where it was found with X-rays, which hardly see H and put it too near the atom that it is bonded to."], "notes_on_the_results": {"notes": ["DFT reaches this structure both by itself and after a learned potential has taken the relaxation's first steps. No distortion of lower symmetry was looked for, except any that an order of spins or orbitals brings, so the crystal may be unstable against one.", "Its volume ends 6% smaller than in the measured structure from which it began. The calculation leaves out thermal and zero-point expansion.", "The strongest bonds, judged by their lengths, form separate C₇H₅O₆S and C₆H₈N₄ groups, and the shortest contact between those is H–O at 1.60 Å. Between atoms other than H it is O–N at 2.63 Å.", "No moments survive from a start with parallel spins.", "The band gap is direct, at the zone-boundary point k = (0.5, 0.5, 0.5). Here k is in the reciprocal axes of the conventional cell."]}, "run_times": {"relaxation_and_ground_state": ["The learned potential PET-MAD, first guess at the structure, which DFT may not use (56 atoms): 30 s on 4 vCPUs (Intel Xeon).", "r²SCAN+rVV10 single point, 2 runs (56 atoms, 18 k-points, spin-polarised): 13 to 14 s each on 16 vCPUs (AMD EPYC).", "r²SCAN+rVV10 relaxation, 5 runs (56 atoms): from 9 s (20 k-points, 2 steps) to 60 s (18 k-points, 17 steps) on 16 vCPUs (AMD EPYC), summing to 2.0 min.", "r²SCAN+rVV10 single point with band energies, 3 runs (56 atoms, 20 k-points): from 17 s (bands at 51 k-points) to 50 s (bands at 81 k-points) on 16 vCPUs, summing to 90 s.", "Together these used 65 vCPU-minutes."]}}